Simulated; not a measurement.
{"formula": "Ba5Ta4O15", "space_group": "P-3m1", "property": "point defect", "of": {"defect": "O vacancy", "site": ["O", "6i", 0.1633, 0.8367, 0.3859]}, "method": {"name": "HSE06 supercell at one k-point, with the atoms held where r²SCAN left them after a search in PBEsol, and corrected for its size", "program": "VASP 6.6.1, with our DFT code for the band gap and the permittivities, and pydefect 0.10.1 for the correction", "known_error": "Seven anion vacancies' levels were 0.5 eV from measured ones on average."}, "notes": ["In such a compound of Ta, HSE06's gap may be too wide as well as too narrow, and the levels' depths err with it.", "The remaining notes are on the crystal's structure and ground state.", "In a wide-gap oxide of Ti, V, Nb, Ta, Mo or W, the gap in r²SCAN is typically 0 to 15% below the measured edge of absorption, by our tests.", "With spin–orbit coupling a gap in r²SCAN is usually too narrow, so it needn't be nearer the real one than the gap without."], "caution": "Some of these results are doubtful; see the notes after them.", "values": {"host_band_gap_eV": 4.53, "stable_charges": [2, 1, 0], "further_charges_may_be_stable": true, "transition_levels": [{"charges": "+2/+1", "above_valence_band_eV": 3.71, "below_conduction_band_eV": 0.82}, {"charges": "+1/0", "above_valence_band_eV": 4.26, "below_conduction_band_eV": 0.27}]}, "structure": {"cell": {"a": 5.8, "c": 11.85}, "sites": [["Ba", "1a", 0, 0, 0], ["Ba", "2d", "1/3", "2/3", 0.2114], ["Ba", "2d", "1/3", "2/3", 0.5681], ["Ta", "2c", 0, 0, 0.3137], ["Ta", "2d", "1/3", "2/3", 0.8962], ["O", "3e", 0.5, 0, 0], ["O", "6i", 0.1633, 0.8367, 0.3859], ["O", "6i", 0.1689, 0.8311, 0.8093]], "relaxed_in": "r²SCAN", "starting_structure": "a measured one from the Crystallography Open Database"}, "ground_state": {"method": "r²SCAN", "program": "our DFT code", "energy_above_hull_meV_per_atom": 0, "magnetic_order": "none"}, "notes_on_the_results": {"notes": ["Charges from +2 to 0 were calculated, in a supercell of 72 atoms whose images lie 10.0 Å apart. There, at one mean-value k-point, away from Γ, VASP relaxed six defect structures with PBEsol, and then, with r²SCAN, the best at each charge that the defect held. A relaxation stops, often at its first step in the second functional, once it is predicted to gain under 4 meV more in the first or 8 meV in the second, and that gain is counted. One that runs out of steps may have up to 50 meV left. The size correction (after Kumagai and Oba) uses a static permittivity of 19 to 49 by axis. Of three sites it is on the one that is lowest at a charge of +2, by 1.05 and 1.41 eV in PBEsol. Its other charges were started only there, and on another site its levels may differ.", "VASP then ran HSE06 on three of the defect's structures and on the perfect cell, with the atoms held. Those are the states that were stable in r²SCAN or might become so, and the hybrid hasn't tested any other charge. The valence-band top is the perfect cell's highest level, moved by r²SCAN's step from its k-point to the true top, and the gap of 4.5 eV is HSE06's by our DFT code. These values leave out spin–orbit coupling, which narrows the ground state's gap by 0.11 eV.", "As the Fermi level rises through the gap, the defect's charge goes from +2 to +1, then 0. (+2/+1) lies 3.71 eV above the valence-band top and 0.82 eV below the conduction-band bottom. (+1/0) lies 4.26 eV above the valence-band top and 0.27 eV below the conduction-band bottom. No negative state was found to be stable in the gap.", "Counting from the valence-band top, the study from r²SCAN's energies, in the same gap, has (+2/+1) at 3.64 eV; (+1/0) at 4.19 eV. Not all of that study's levels are settled.", "At a charge of +2, its nearest Ta (at first 1.85 Å away) moves about 0.3 Å outwards. At a charge of +1, with one unpaired electron and 60% of the atoms' spin on one Ta, its nearest Ta (at first 1.85 Å away) moves about 0.2 Å outwards. At a charge of 0, its nearest Ta (at first 1.85 Å away) moves about 0.15 Å outwards.", "No run was made at a negative charge, since the search stops where PBEsol shows no level of the defect's own for more electrons, so such a state isn't ruled out."]}, "run_times": {"this_property": ["Our DFT code, HSE06 single point with band energies (24 atoms, 36 k-points, bands at 1 k-point): 71 s on 16 vCPUs (AMD EPYC).", "Our DFT code, r²SCAN single point with band energies (24 atoms, 75 k-points, bands at 4 k-points): 15 s on 4 vCPUs (AMD EPYC).", "Our DFT code, r²SCAN DFPT Γ-point phonons, permittivity and Born charges with their ground state (24 atoms, 36 k-points, further k-points of its own for the field's response): 56 s on 16 vCPUs (AMD EPYC).", "pydefect, finite-size charge corrections, 9 runs: 2 to 5 s each on 4 vCPUs, summing to 25 s.", "Its runs, timed or not, include those on the perfect crystal, and the semilocal search for the defect's structures."]}}